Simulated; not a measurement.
{"formula": "RbEuPO4", "space_group": "Pnma", "property": "relaxed structure and formation energy", "method": {"name": "r²SCAN", "program": "dft", "known_error": "On oxides and halides in our tests, it missed measured formation enthalpies by 0.07 eV per atom and volumes by 1% on average. Its competing phases and elements may have used any of our builds. Put on one zero, their energies agreed within 0.13 meV per atom in nine of ten, but about one magnetic run in fifty ended in another state."}, "notes": ["A learned potential took the relaxation's first steps, and DFT finished it. No distortion of lower symmetry was looked for, except any that an order of spins or orbitals brings, so the crystal may be unstable against one.", "The hull is built from a list of measured and predicted phases of these elements, in the same method. Most of those were relaxed by a learned potential and then loosely by DFT, which in a few left the potential's cell as it was.", "A label such as O1 counts that element's sites, in the structure's order.", "The formation energy is relative to bcc Rb, distorted bcc Eu (antiferromagnetic in r²SCAN), black P (measured enthalpies usually start from red P or else from white P, which lies higher) and O₂ molecules.", "Our list of phases has no other structure of this formula, so none was compared.", "r²SCAN can make the volume of a compound of divalent Eu 5% too small.", "r²SCAN can choose the wrong magnetic order, or give one to a crystal that really has none."], "caution": "Some of these results are doubtful; see the notes after them.", "values": {"formation_energy_eV_per_atom": -2.825, "energy_above_hull_meV_per_atom": 0, "cohesive_energy_eV_per_atom": 5.35, "band_gap_eV": 1.41, "gap_is_direct": true, "least_direct_gap_eV": 1.41, "density_g_per_cm3": 5.37, "volume_Å3_per_atom": 14.67, "magnetic_order": "ferromagnetic", "kind_of_order_is_decided_in_this_method": false, "net_moment_μB_per_formula_unit": 7.0, "dimensions_of_bonding": 3, "is_polar": false, "nearest_neighbours_Å": {"P–O": 1.54, "Eu–O": 2.56, "Rb–O": 2.77}, "neighbours": {"Rb": "10 O at 2.77 to 3.11 Å [1 more O at 3.45 Å]", "Eu": "9 O at 2.56 to 3.02 Å", "P": "4 O (1 at 1.54 and 3 at 1.55 Å)", "O1": "1 P at 1.54 Å, 3 Eu (1 at 2.64 and 2 at 3.02 Å) and 1 Rb at 2.77 Å", "O2": "1 P at 1.55 Å, 2 Eu at 2.56 and 2.84 Å and 3 Rb (2 at 2.83 and 1 at 3.00 Å)", "O3": "1 P at 1.55 Å, 2 Eu at 2.63 and 2.65 Å and 3 Rb (1 at 2.90, 1 at 2.96 and 1 at 3.11 Å)"}, "shortest_distances_of_other_pairs_Å": {"Eu–P": 3.18, "Rb–P": 3.2, "Rb–Eu": 3.72, "Eu–Eu": 3.92, "Rb–Rb": 3.95}, "lowest_mixture_of_other_formulas": [{"formula": "Eu5O(PO4)3", "space_group": "P6_3/m", "share_of_atoms": 0.57, "formation_energy_eV_per_atom": -3.148, "structure_is_from": "the Materials Project"}, {"formula": "Rb3PO4", "space_group": "Pnma", "share_of_atoms": 0.337, "formation_energy_eV_per_atom": -2.357, "structure_is_from": "the Materials Project"}, {"formula": "Rb2EuP2O7", "space_group": "C2/c", "share_of_atoms": 0.086, "formation_energy_eV_per_atom": -2.69, "structure_is_by_analogy": true}, {"formula": "Rb3P7", "space_group": "P4_1", "share_of_atoms": 0.007, "formation_energy_eV_per_atom": -0.522, "structure_is_by_analogy": true}], "energy_above_that_mixture_meV_per_atom": -2}, "measured": ["Measured at an unlisted temperature: a = 7.462 Å, b = 5.649 Å and c = 9.797 Å (Wu et al., Zeitschrift für anorganische und allgemeine Chemie 610, 135, 1992; COD 1536682). The relaxed volume is 0.5% smaller. Only the cell is compared, since that entry's coordinates are uncertain.", "Measured: volume 14.75 Å³/atom (diffraction)."], "structure": {"cell": {"a": 7.511, "b": 5.595, "c": 9.776}, "sites": [["Rb", "4c", 0.1483, 0.25, 0.0852], ["Eu", "4c", 0.0019, 0.25, 0.693], ["P", "4c", 0.2217, 0.25, 0.4151], ["O", "4c", 0.0168, 0.25, 0.4235], ["O", "4c", 0.2981, 0.25, 0.5628], ["O", "8d", 0.2161, 0.5226, 0.8383]], "relaxed_in": "r²SCAN", "before_relaxation": {"source": "a calculated one from the Materials Project", "space_group": "Pnma", "cell": {"a": 7.71, "b": 5.53, "c": 10.429}, "sites": [["Rb", "4c", 0.1423, 0.25, 0.0693], ["Eu", "4c", 0.0341, 0.25, 0.6737], ["P", "4c", 0.2028, 0.25, 0.3931], ["O", "4c", 0.0029, 0.25, 0.4174], ["O", "4c", 0.2934, 0.25, 0.5273], ["O", "8d", 0.2472, 0.5169, 0.8171]]}}, "notes_on_the_results": {"notes": ["The lowest orders that were compared lie within 1 meV per magnetic atom of each other, so in this method the crystal would order only below about 10 K, if at all, unless other pairs of spins couple more strongly.", "Through its 9 O, Eu shares faces with 2 Eu, edges with 2 Eu and 3 P, and corners with 2 Eu and 3 P. Through its 4 O, P shares edges with 3 Eu, and corners with 3 Eu. That count leaves out Rb.", "The magnetic order is undecided, since the lowest states are too close to rank with confidence.", "The gap depends on the order: in r²SCAN and on the same k-points, another state, with opposed spins and no net moment, has a gap that is 0.18 eV wider.", "The band gap is direct, at Γ. Both edges of the gap belong to the majority spin. r²SCAN puts europium's filled 4f states too high, so the real gap may be much wider than r²SCAN's."]}, "run_times": {"relaxation_and_ground_state": ["The learned potential PET-OMat, first guess at the structure, which DFT may not use (28 atoms): 10 s on 4 vCPUs (Intel Xeon).", "r²SCAN single point, 6 runs (28 atoms, spin-polarised): from 21 s to 40 s (both of those: 24 k-points, light settings) on 4 vCPUs (AMD EPYC), summing to 3.0 min.", "r²SCAN single point, 11 runs (spin-polarised): from 10 s (28 atoms, 24 k-points, light settings) to 57 s (56 atoms, 48 k-points) on 16 vCPUs (AMD EPYC), summing to 5.6 min.", "r²SCAN relaxation, 2 runs (28 atoms, 54 k-points, spin-polarised): 20 s (2 steps) and 45 s (8 steps) on 16 vCPUs (AMD EPYC).", "r²SCAN single point with band energies, 2 runs (28 atoms, 96 k-points, spin-polarised): 31 s (bands at 18 k-points) and 41 s (bands at 57 k-points) on 16 vCPUs (AMD EPYC).", "Together these used 2.3 vCPU-hours."]}}